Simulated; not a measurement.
{"formula": "MoF5", "space_group": "C2/m", "property": "phonon spectrum", "method": {"name": "harmonic phonons by finite displacements in r²SCAN+U+rVV10", "program": "The DFT code for the forces and phonopy 4.13 for the interpolation, with our own scripts for the force constants and sums", "known_error": "In our tests of r²SCAN on magnetic insulators, mostly with a U, the highest optical frequency at Γ, without any longitudinal shift, was typically 1% from the measured one and at worst 35% (17 crystals), and the entropy, which lacks the spins' part, up to 22% too low (4)."}, "notes": ["The force constants are from frozen waves at 6 distinct wavevectors, on a superlattice that is at least 9 Å across.", "The LO–TO splitting is from Born charges and ε∞ found by perturbation theory with PBEsol+U, on the crystal as relaxed in PBEsol+U, with a U of 4.38 eV on Mo, so the longitudinal modes and the highest frequency are less sure than the rest.", "The optical frequencies at Γ are without the shift of the longitudinal modes.", "The sums over the modes are given whether or not the crystal survives to each temperature, and leave out anharmonicity, thermal expansion and the spins' part.", "The forces are those of its calculated ferrimagnetic order at 0 K.", "The low modes, which move whole molecules or free atoms against one another, weren't tested against measurement.", "An instability between the calculated wavevectors could be missed, as could a weak one to a uniform strain.", "The Debye temperature is that of a Debye spectrum with the same mean frequency, and can lie far from the usual one, which rests on the sound waves.", "The dispersion's lines are in the reciprocal axes of the conventional cell, and run from Γ up to the wave that doubles the primitive cell. A point with * is interpolated, which is least sure for the lowest branches, and can make a real mode imaginary. At ζ = 0 the longitudinal modes have their shift for that direction. On a superlattice under 10 Å across, a low mode with * can be off by half or more, as one was in our test of HfVGe. Here the interpolation may well make the lowest modes too soft.", "Wavevectors q are in the reciprocal axes of the conventional cell. After ≡ comes the shortest equivalent one.", "The remaining notes are on the crystal's structure and ground state.", "r²SCAN+U+rVV10 can choose the wrong magnetic order, or give one to a crystal that really has none.", "A U can give moments to a compound with one d electron that really has none, as it does the metal SrVO₃, and VO₂, whose ions really pair."], "caution": "Some of these results are doubtful; see the notes after them.", "structure": {"cell": {"a": 9.359, "b": 14.082, "c": 4.917, "beta": 98.99}, "sites": [["Mo", "4g", 0, 0.207, 0], ["Mo", "4i", 0.2605, 0, 0.7447], ["F", "4i", 0.1286, 0, 0.4309], ["F", "4i", 0.3427, 0, 0.1045], ["F", "8j", 0.1118, 0.1879, 0.332], ["F", "8j", 0.118, 0.2967, 0.8776], ["F", "8j", 0.1275, 0.1025, 0.8697], ["F", "8j", 0.1249, 0.4058, 0.3631]], "relaxed_in": "r²SCAN+U+rVV10 (U = 2.7 eV on Mo)", "starting_structure": "a calculated one from the Materials Project"}, "values": {"has_imaginary_modes": false, "highest_frequency_cm-1": 786, "optical_frequencies_at_gamma_cm-1": [48, 62, 63, 69, 74, 76, 84, 86, 93, 101, 102, 113, 127, 130, 132, 134, 137, 139, 149, 150, 154, 157, 169, 172, 181, 181, 187, 189, 191, 194, 200, 200, 207, 227, 227, 228, 236, 238, 243, 245, 249, 257, 267, 277, 279, 282, 289, 292, 298, 484, 509, 510, 529, 678, 679, 680, 685, 688, 691, 696, 701, 716, 718, 720, 729, 733, 741, 746, 757], "highest_longitudinal_frequency_at_gamma_cm-1": 786, "frequencies_at_zone_boundary_cm-1": {"q = (1/2, 1/2, 0)": [26, 36, 46, 48, 52, 61, 69, 73, 77, 85, 88, 94, 100, 103, 116, 119, 126, 134, 136, 137, 143, 144, 154, 155, 161, 168, 174, 175, 183, 188, 192, 193, 195, 201, 203, 215, 217, 221, 231, 235, 236, 243, 251, 258, 264, 266, 279, 279, 286, 289, 293, 298, 485, 511, 529, 550, 679, 681, 689, 689, 691, 701, 705, 707, 718, 718, 729, 731, 738, 747, 758, 758], "q = (1, 0, 0) ≡ (0, 1, 0)": [36, 37, 47, 51, 55, 56, 68, 78, 79, 81, 95, 99, 107, 111, 116, 117, 120, 127, 132, 143, 145, 148, 150, 151, 161, 164, 169, 175, 182, 186, 190, 196, 197, 198, 201, 216, 225, 228, 228, 229, 241, 246, 250, 258, 262, 270, 276, 282, 284, 289, 292, 298, 484, 514, 547, 557, 685, 685, 686, 687, 691, 695, 709, 711, 712, 725, 729, 731, 742, 746, 748, 757], "q = (0, 0, 1/2)": [42, 47, 66, 66, 66, 69, 72, 79, 80, 82, 83, 92, 95, 95, 114, 114, 121, 129, 141, 143, 149, 151, 153, 160, 163, 170, 171, 177, 181, 183, 186, 195, 198, 203, 206, 214, 216, 221, 223, 232, 232, 244, 244, 254, 264, 270, 279, 280, 281, 286, 293, 297, 486, 503, 510, 524, 682, 683, 691, 693, 699, 705, 705, 708, 725, 729, 732, 733, 734, 736, 743, 785], "q = (1, 0, 1/2) ≡ (0, 1, 1/2)": [49, 55, 58, 62, 66, 72, 74, 76, 77, 80, 89, 99, 103, 110, 113, 119, 120, 121, 140, 144, 147, 152, 154, 156, 165, 172, 172, 176, 179, 185, 185, 188, 191, 200, 209, 209, 219, 220, 221, 226, 240, 244, 254, 256, 256, 270, 281, 281, 285, 286, 294, 296, 484, 510, 516, 534, 681, 684, 686, 690, 695, 701, 702, 704, 723, 727, 730, 732, 746, 752, 761, 762], "q = (1/2, 1/2, 1/2)": [50, 51, 56, 63, 65, 67, 71, 71, 77, 86, 90, 98, 100, 107, 117, 117, 120, 124, 140, 144, 144, 147, 157, 157, 164, 172, 175, 177, 184, 184, 188, 190, 191, 199, 206, 207, 218, 219, 223, 234, 235, 240, 253, 256, 262, 270, 280, 281, 282, 284, 294, 297, 484, 505, 518, 526, 684, 687, 689, 691, 693, 698, 704, 706, 727, 729, 730, 732, 735, 740, 762, 770]}, "dispersion_cm-1": {"(ζ, 0, 0)": {"ζ = 0": [0, 0, 0, 48, 62, 63, 69, 74, 76, 84, 86, 95, 101, 102, 113, 127, 130, 132, 134, 137, 139, 149, 154, 157, 160, 170, 172, 181, 181, 187, 189, 191, 194, 200, 207, 211, 227, 227, 227, 236, 238, 245, 249, 255, 257, 267, 277, 279, 282, 289, 295, 298, 484, 509, 529, 550, 679, 680, 685, 688, 691, 696, 700, 713, 718, 720, 729, 731, 741, 746, 757, 769], "ζ = 1/2*": [27, 37, 47, 50, 55, 58, 68, 71, 77, 78, 96, 97, 99, 104, 114, 120, 125, 134, 134, 139, 144, 148, 148, 160, 160, 161, 174, 175, 184, 188, 190, 196, 196, 201, 201, 210, 217, 226, 230, 232, 239, 244, 250, 257, 264, 265, 279, 280, 285, 289, 293, 298, 485, 520, 520, 547, 681, 682, 687, 689, 692, 701, 702, 710, 717, 719, 729, 731, 737, 748, 754, 762], "ζ = 1": [36, 37, 47, 51, 55, 56, 68, 78, 79, 81, 95, 99, 107, 111, 116, 117, 120, 127, 132, 143, 145, 148, 150, 151, 161, 164, 169, 175, 182, 186, 190, 196, 197, 198, 201, 216, 225, 228, 228, 229, 241, 246, 250, 258, 262, 270, 276, 282, 284, 289, 292, 298, 484, 514, 547, 557, 685, 685, 686, 687, 691, 695, 709, 711, 712, 725, 729, 731, 742, 746, 748, 757]}, "(0, ζ, 0)": {"ζ = 0": [0, 0, 0, 48, 62, 63, 69, 74, 76, 84, 87, 93, 101, 102, 113, 129, 130, 132, 135, 137, 139, 149, 150, 154, 169, 172, 174, 181, 182, 188, 189, 191, 193, 200, 200, 207, 227, 227, 228, 236, 238, 243, 249, 257, 265, 268, 277, 279, 282, 289, 292, 298, 484, 510, 529, 577, 678, 679, 685, 688, 691, 696, 701, 713, 716, 720, 729, 733, 740, 746, 756, 757], "ζ = 1/2*": [22, 27, 32, 50, 59, 61, 68, 75, 78, 85, 92, 97, 99, 104, 113, 123, 129, 131, 132, 140, 143, 149, 151, 153, 166, 168, 171, 177, 182, 188, 190, 192, 193, 200, 202, 214, 224, 227, 229, 232, 240, 245, 247, 259, 262, 269, 277, 281, 283, 289, 292, 298, 484, 512, 536, 570, 680, 683, 687, 689, 691, 692, 706, 712, 714, 722, 729, 731, 741, 748, 750, 758], "ζ = 1": [36, 37, 47, 51, 55, 56, 68, 78, 79, 81, 95, 99, 107, 111, 116, 117, 120, 127, 132, 143, 145, 148, 150, 151, 161, 164, 169, 175, 182, 186, 190, 196, 197, 198, 201, 216, 225, 228, 228, 229, 241, 246, 250, 258, 262, 270, 276, 282, 284, 289, 292, 298, 484, 514, 547, 557, 685, 685, 686, 687, 691, 695, 709, 711, 712, 725, 729, 731, 742, 746, 748, 757]}, "(0, 0, ζ)": {"ζ = 0": [0, 0, 0, 48, 62, 63, 69, 74, 76, 85, 86, 95, 101, 102, 113, 127, 130, 132, 134, 137, 139, 149, 154, 157, 157, 169, 172, 181, 181, 187, 189, 191, 194, 200, 207, 211, 227, 227, 229, 236, 238, 245, 249, 251, 259, 267, 277, 279, 282, 289, 294, 298, 484, 509, 522, 529, 679, 679, 680, 685, 689, 691, 696, 714, 718, 720, 729, 733, 741, 746, 757, 781], "ζ = 1/4*": [21, 31, 44, 58, 64, 66, 74, 76, 78, 83, 85, 89, 95, 100, 113, 121, 125, 131, 132, 142, 147, 152, 154, 158, 163, 167, 169, 180, 182, 183, 186, 193, 198, 208, 209, 211, 219, 222, 226, 233, 235, 245, 246, 252, 264, 265, 278, 281, 282, 290, 294, 296, 485, 506, 514, 528, 678, 683, 684, 688, 691, 702, 704, 717, 717, 729, 729, 733, 736, 739, 747, 782], "ζ = 1/2": [42, 47, 66, 66, 66, 69, 72, 79, 80, 82, 83, 92, 95, 95, 114, 114, 121, 129, 141, 143, 149, 151, 153, 160, 163, 170, 171, 177, 181, 183, 186, 195, 198, 203, 206, 214, 216, 221, 223, 232, 232, 244, 244, 254, 264, 270, 279, 280, 281, 286, 293, 297, 486, 503, 510, 524, 682, 683, 691, 693, 699, 705, 705, 708, 725, 729, 732, 733, 734, 736, 743, 785]}}, "density_of_states": {"bin_width_cm-1": 40, "percent_of_modes": [2, 11, 10, 11, 13, 11, 8, 7, 0, 0, 0, 0, 3, 2, 0, 0, 1, 11, 9, 1]}, "mean_frequency_cm-1": 309, "mean_frequency_by_element_cm-1": {"Mo": 272, "F": 317}, "debye_temperature_of_the_mean_frequency_K": 593, "widest_gap_cm-1": 184, "branch_groups": [{"branches": 52, "range_cm-1": [0, 298], "kinetic_energy_percent": {"F": 82, "Mo": 18}}, {"branches": 1, "range_cm-1": [482, 486], "kinetic_energy_percent": {"F": 96}}, {"branches": 3, "range_cm-1": [503, 577], "kinetic_energy_percent": {"F": 95}}, {"branches": 16, "range_cm-1": [677, 786], "kinetic_energy_percent": {"F": 84, "Mo": 16}}], "zero_point_energy_meV_per_atom": 57.5, "vibrational_free_energy_meV_per_atom": {"50 K": 57, "100 K": 54, "200 K": 40, "298 K": 17, "600 K": -91, "1000 K": -289}, "vibrational_entropy_J_per_K_mol_atoms": {"50 K": 3.0, "100 K": 8.7, "200 K": 18.6, "298 K": 26.0, "600 K": 41.3, "1000 K": 53.5}, "isochoric_heat_capacity_J_per_K_mol_atoms": {"50 K": 5.3, "100 K": 11.3, "200 K": 17.1, "298 K": 20.0, "600 K": 23.3, "1000 K": 24.3}, "isochoric_specific_heat_at_298_K_J_per_g_K": 0.628, "mean_on_site_force_constant_N_per_m": {"Mo": 765, "F": 176}, "rms_displacement_along_one_axis_at_298_K_Å": null, "rms_displacement_along_one_axis_at_0_K_Å": null, "rms_displacement_by_axis_at_298_K_Å": null}, "measured": ["Measured: highest zone-centre phonon 762 cm⁻¹ (powder, 298 K, infrared spectroscopy).", "Measured: standard entropy 178.7 J/(mol K) (monoclinic, 298 K)."], "ground_state": {"method": "r²SCAN+U+rVV10", "program": "dft", "energy_above_hull_meV_per_atom": 0, "magnetic_order": "ferrimagnetic"}, "notes_on_the_results": {"notes": ["No mode is imaginary at the wavevectors that were calculated. Between them the interpolation dips to 5i cm⁻¹ in a few modes, which is probably its own error.", "The zone's boundary is listed only where a wave doubles the cell. The softest mode there has 50% of its kinetic energy on Mo and 50% on F. F moves furthest.", "The displacements are unsettled and may be far off, and the sums at 50 to 200 K are less sure than the rest, since they rest on the longest waves, which the interpolation makes too soft.", "The remaining notes are on the crystal's structure and ground state.", "Its opposed Mo moments are equal, as in an antiferromagnet, and it counts as ferrimagnetic only because no symmetry relates their sites.", "The gap in r²SCAN+U+rVV10 may be too narrow, but a U on Mo or W can also open a gap in a crystal that is really a metal."]}, "run_times": {"this_property": ["r²SCAN+U+rVV10 single point, 174 runs (spin-polarised): from 25 s (24 atoms, 96 k-points) to 5.3 min (48 atoms, 48 k-points) on 16 vCPUs, summing to 7.7 h.", "PBEsol+U single point, 4 runs (24 atoms, spin-polarised): from 8 s (12 k-points, light settings) to 14 s (36 k-points) on 4 vCPUs (Intel Xeon), summing to 44 s.", "PBEsol+U search for the lowest filling of the orbitals, 2 runs (24 atoms, spin-polarised, light settings): 12 s (6 k-points) and 2.2 min (9 k-points) on 4 vCPUs (Intel Xeon).", "PBEsol+U relaxation, 3 runs (24 atoms, spin-polarised): from 9 s (24 k-points, 2 steps) to 62 s (36 k-points, 18 steps) on 16 vCPUs (Intel Xeon), summing to 97 s.", "PBEsol+U single point with band energies, 2 runs (24 atoms, 90 k-points, spin-polarised): 44 s (bands at 68 k-points) and 51 s (bands at 39 k-points) on 16 vCPUs (Intel Xeon).", "PBEsol+U DFPT permittivity and Born charges with their ground state (24 atoms, 36 k-points, further k-points of its own for the field's response, spin-polarised): 48 s on 16 vCPUs (AMD EPYC).", "phonopy, phonon spectrum and thermal properties from given force constants (24 atoms): 8 s on 4 vCPUs (AMD EPYC).", "phonopy, phonon density of states from given force constants (24 atoms): 4 s on 4 vCPUs (AMD EPYC).", "phonopy, phonon dispersion from given force constants (24 atoms): 2 s on 4 vCPUs (AMD EPYC).", "Together these used 124 vCPU-hours."]}}